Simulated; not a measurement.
{"series": "Capture at the levels of La_Zr–Sc_Hf in Hf₀.₅Zr₀.₅O₂ in hafnia's polar orthorhombic form, with Hf and Zr in alternate (001) planes", "what_changes": "the charge", "about": "These values are gathered from the members' own records, and the series may have further members that aren't given here. A pair of members is compared in the methods that have both. The methods disagree on it if two put it in opposite orders, each by more than any stated margin, and it's otherwise too close to tell if one is within that margin. Signs are counted likewise. A percentage is null where the mean size is within the margin. Agreement between methods doesn't show that they're right.", "quantities": [{"quantity": "the level above the valence band, in eV", "methods_and_checks": ["DFT, in supercells of 120 to 224 sites, with the screened hybrid HSE06, r²SCAN with 1/ε∞ of exact exchange (DD-r²SCAN), the middle-range hybrid HISS and plain r²SCAN. Each has its own band edges and its own curves, along the line between the two charges' minima. A small v is a vacancy. HSE06's levels passed their lab check, missing 55 measured ones, mostly in Si, Ge and GaN, by 0.13 eV on average (10% of the gap), while HISS's and r²SCAN's failed it. HSE06's differences within a host missed by 0.14 eV, nearly their own mean size, its only three in oxides were about 0.4 eV too shallow, and no gate oxide or silicon nitride was checked."], "members": [{"member": "(+2/+1)", "note": "Its own record has further notes. It's outside the gap in r²SCAN. The search for starts, in HSE06 or r²SCAN, met a state well under its own lowest La_Zr–Sc_Hf(+2), at this charge or another, in which the host had rearranged further or another defect had formed. That state wasn't taken as a start. The search for starts, in HSE06 or r²SCAN, met a state well under its own lowest La_Zr–Sc_Hf(+1), at this charge or another, in which the host had rearranged further or another defect had formed. That state wasn't taken as a start.", "HSE06": 0.41, "DD-r²SCAN": 0.75, "HISS": 0.81, "r²SCAN": -0.17}, {"member": "(0/-1)", "note": "-1 is never the stable charge. Its own record has further notes.", "HSE06": 1.52, "DD-r²SCAN": 1.72, "HISS": 2.12, "r²SCAN": 0.51}], "agreement": {"margin": 0.03, "all methods": {"on_each_pair's_order": {"disagree": 0}}, "DD-r²SCAN against HSE06": {"on_each_member's_sign": {"disagree": 0}, "on_each_pair's_order": {"disagree": 0}, "mean_difference": 0.27, "mean_absolute_difference_as_percent_of_the_mean_size": 28.0, "mean_absolute_difference_in_changes_between_members_as_percent_of_their_mean_size": 12.6}, "HISS against HSE06": {"on_each_member's_sign": {"disagree": 0}, "on_each_pair's_order": {"disagree": 0}, "mean_difference": 0.5, "mean_absolute_difference_as_percent_of_the_mean_size": 51.8, "mean_absolute_difference_in_changes_between_members_as_percent_of_their_mean_size": 18.0}, "r²SCAN against HSE06": {"on_each_pair's_order": {"disagree": 0}, "mean_difference": -0.795, "mean_absolute_difference_as_percent_of_the_mean_size": 82.4, "mean_absolute_difference_in_changes_between_members_as_percent_of_their_mean_size": 38.7}}}, {"quantity": "the mean of the two charges' relaxation energies, in eV", "methods_and_checks": ["DFT, in supercells of 120 to 224 sites, with the screened hybrid HSE06, r²SCAN with 1/ε∞ of exact exchange (DD-r²SCAN), the middle-range hybrid HISS and plain r²SCAN. Each has its own band edges and its own curves, along the line between the two charges' minima. A small v is a vacancy. These missed their lab check: 20 in HSE06, mostly in GaN, were too large by 0.17 eV on average (53% of their mean), as an offset and not a factor, though changes within a host were good to 28%."], "members": [{"member": "(+2/+1)", "note": "Its own record has further notes. HSE06's, DD-r²SCAN's, HISS's and r²SCAN's rest on an extended curve.", "HSE06": 1.26, "DD-r²SCAN": 1.32, "HISS": 1.38, "r²SCAN": 0.94}, {"member": "(0/-1)", "note": "-1 is never the stable charge. Its own record has further notes. HSE06's, HISS's and r²SCAN's rest on an extended curve. In r²SCAN the relaxation energy of La_Zr–Sc_Hf(0) is from a calculated point that the curves leave out, where the carrier has partly spread.", "HSE06": 3.19, "DD-r²SCAN": 3.29, "HISS": 3.75}]}, {"quantity": "the classical barrier to capturing an electron, in eV, where the level is in the gap and the curves give one under 2.5", "methods_and_checks": ["DFT, in supercells of 120 to 224 sites, with the screened hybrid HSE06, r²SCAN with 1/ε∞ of exact exchange (DD-r²SCAN), the middle-range hybrid HISS and plain r²SCAN. Each has its own band edges and its own curves, along the line between the two charges' minima. A small v is a vacancy. These missed their lab check: half of 16 in HSE06 were 0.12 to 2.3 eV where the measured activation energy is under 0.09, so a high one doesn't show that the real capture is slow."], "members": [{"member": "(+2/+1)", "note": "Its own record has further notes. HSE06's rests on an extended curve."}, {"member": "(0/-1)", "note": "-1 is never the stable charge. Its own record has further notes. HSE06's, DD-r²SCAN's and HISS's rest on an extended curve.", "HSE06": 0.0, "DD-r²SCAN": 0.01, "HISS": 0.0}]}, {"quantity": "the classical barrier to capturing a hole, in eV, where the level is in the gap and the curves give one under 2.5", "methods_and_checks": ["DFT, in supercells of 120 to 224 sites, with the screened hybrid HSE06, r²SCAN with 1/ε∞ of exact exchange (DD-r²SCAN), the middle-range hybrid HISS and plain r²SCAN. Each has its own band edges and its own curves, along the line between the two charges' minima. A small v is a vacancy. These missed their lab check: half of 16 in HSE06 were 0.12 to 2.3 eV where the measured activation energy is under 0.09, so a high one doesn't show that the real capture is slow."], "members": [{"member": "(+2/+1)", "note": "Its own record has further notes. DD-r²SCAN's and HISS's rest on an extended curve.", "DD-r²SCAN": 0.03, "HISS": 0.05}, {"member": "(0/-1)", "note": "-1 is never the stable charge. Its own record has further notes."}]}]}